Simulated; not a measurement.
{"formula": "CdSnF6", "space_group": "R-3", "property": "point defect", "of": {"defect": "Nb on Sn's site"}, "method": {"name": "r²SCAN supercell at one k-point, searched from several starting structures in PBEsol, relaxed in VASP, given its energies by single points in our DFT code, corrected for its size, and set against HSE06's band edges", "program": "VASP 6.6.1 for the supercells' structures, with our DFT code for their energies, our DFT code for the band edges and the permittivity, and pydefect 0.10.1 for the correction", "known_error": "Twenty donors' levels were 0.15 eV from measured ones on average, but the seven deeper than 0.1 eV were 0.4 off and the worst 1.4; formation energies were 0.5 eV off for Schottky and Frenkel pairs, nearly all in halides, and a like calculation of neutral oxygen vacancies was 0.8 eV off. All those tests but the oxygen vacancies' had VASP's energies for the supercells, and not our DFT code's. The cells weren't relaxed again in our DFT code, which would usually change the energies only slightly. A capture's relaxation and emission peak are more sensitive to that."}, "notes": ["Charges from +1 to −1 were calculated, in a supercell of 48 atoms whose images lie 9.5 Å apart. There, at one mean-value k-point, away from Γ, VASP relaxed nine defect structures with PBEsol, and then, with r²SCAN, the best at each charge that the defect held. A relaxation stops, often at its first step in the second functional, once it is predicted to gain under 4 meV more in the first or 8 meV in the second, and that gain is counted. One that runs out of steps may have up to 50 meV left. The size correction (after Kumagai and Oba) uses a static permittivity of 5.4 to 6.0 by axis.", "The remaining notes are on the crystal's structure and ground state.", "The gap of a halide in r²SCAN is typically 25 to 35% too narrow, by our tests."], "caution": "Some of these results are doubtful; see the notes after them.", "values": {"host_band_gap_eV": 6.25, "stable_charges": [1, 0], "further_charges_may_be_stable": true, "transition_levels": [{"charges": "+1/0", "above_valence_band_eV": 5.6, "below_conduction_band_eV": 0.65}], "formation_energy_with_fermi_level_at_valence_band_top_eV": {"+1": -4.66, "0": 0.94}, "formation_energy_with_fermi_level_in_mid_gap_eV": -1.53, "growth_for_these_energies": {"favours_the_defect": "most", "chemical_potentials_from_elements_at_0_K_eV": {"Nb": -4.26, "Sn": -0.93}, "in_equilibrium_with": ["solid CdF₂ from the Materials Project", "solid Sn₃F₈ from the Materials Project", "solid CdNb₂F₁₂ (structure by analogy)"]}, "unpaired_electrons": {"+1": 0, "0": 1}, "capture_of_a_carrier": {"charge_before": 0, "captures": "hole", "zero_phonon_line_eV": 5.6, "relaxation_energy_eV": 1.33, "mean_phonon_energy_meV": 68, "huang_rhys_factor": 19.6, "classical_barrier_to_nonradiative_capture_eV": 3.44, "emission_peak_if_radiative_eV": 4.27, "emission_width_at_300_K_eV": 0.76}}, "structure": {"cell": {"a": 5.287, "c": 14.849}, "sites": [["Cd", "3a", 0, 0, 0], ["Sn", "3b", 0, 0, 0.5], ["F", "18f", 0.0158, 0.3109, 0.5775]], "relaxed_in": "r²SCAN", "starting_structure": "a calculated one from the Materials Project"}, "ground_state": {"method": "r²SCAN", "program": "our DFT code", "energy_above_hull_meV_per_atom": 0, "magnetic_order": "none"}, "notes_on_the_results": {"notes": ["Aligned by the mean electrostatic potential, HSE06's valence-band top lies 1.00 eV below r²SCAN's, and its conduction-band bottom 0.38 eV above r²SCAN's, whose gap is 4.87 eV with the supercell's settings. These values leave out spin–orbit coupling, which hardly changes the ground state's gap. Unless it is said below, a deep level stays put while those edges move, so its depth changes by that edge's shift.", "The formation energies and levels are from single points in our DFT code with r²SCAN, at the same k-point, on the structures that VASP relaxed: the perfect cell's and the defect's at charges of +1 and 0. The elements' energies are our DFT code's too, as the chemical potentials are. The structures, the spins, the orbitals that decide which states count and the relaxation that follows a capture are VASP's. So are r²SCAN's own gap and band edges above, and the energy by which the perfect crystal traps a carrier, which therefore compares only roughly with the energies here.", "At a charge of +1, it has 6 F at 1.94 Å, where Sn had 6 F at 1.97 Å. At a charge of 0, with one unpaired electron and 93% of the atoms' spin on one Nb, it has 6 F at 1.99 to 2.03 Å, where Sn had 6 F at 1.97 Å.", "At a charge of 0 the defect can capture a hole from the valence-band top, which frees 5.60 eV. The atoms then move, by 3.3 amu^½ Å in mass-weighted distance, and give 1.33 eV to phonons, so the emission peaks at 4.27 eV. Of that relaxation, 0.59 eV is the correction for the cell's size, mostly for the ions' polarisation beyond it. The motion and its forces are only those within the cell. By the forces that set off that motion, the phonons' mean energy is 68 meV, and so the Huang–Rhys factor is 20. That makes the band 0.71 eV wide at half its height in the cold, and 0.76 eV at 300 K. The two states' parabolas cross 3.4 eV up, which is the classical barrier to capture without light. Any error in HSE06's gap passes into these energies. Stiff modes rule the phonons' mean energy, so the Huang–Rhys factor is a lower bound. This isn't the light of a transition within Nb's own d or f shells, which wasn't calculated. The hole is taken from its band's edge, though by this method it first traps itself in this crystal, by 1.47 eV, which would lower the zero-phonon line by as much. In our tests in GaN, this method's emission peaks were 0.15 to 0.9 eV too low.", "Where Nb has a partly filled d or f shell, its levels are less sure, since r²SCAN misplaces such a shell. At a charge of −1 the extra electrons spread widely from each of the search's usual starting structures that settled in PBEsol, whose conduction band lies too low. So three distorted starting structures were relaxed again at a k-point where that band lies 0.87 eV higher. None gave a settled structure with those electrons localised in the gap. A DX centre isn't ruled out.", "F₂ is taken as no richer than at 1000 K and 1 bar, and all else is at 0 K. With the Fermi level less than 4.66 eV above the valence-band top its energy is below zero, so it would form until it had pushed the Fermi level back.", "Only the nearest neighbours are listed, so longer bonds may be left out. HSE06 often makes so wide a gap too narrow, by a few tenths of an eV or, in the widest, by over 2 eV, so levels may lie further from one edge or both than is given, and one just inside the true gap may be missed. The edges' error also passes into the formation energies of charged states, and of those with a shallow or localised carrier."]}, "run_times": {"this_property": ["Our DFT code, r²SCAN single point (8 atoms, 98 k-points): 4 s on 4 vCPUs (AMD EPYC 9R45).", "Our DFT code, HSE06 single point with band energies (8 atoms, 50 k-points, bands at 1 k-point): 19 s on 16 vCPUs (AMD EPYC).", "Our DFT code, r²SCAN single point with band energies (8 atoms, 196 k-points, bands at 4 k-points): 7 s on 4 vCPUs (Intel Xeon).", "Our DFT code, r²SCAN DFPT Γ-point phonons, permittivity and Born charges with their ground state (8 atoms, 98 k-points, further k-points of its own for the field's response): 18 s on 16 vCPUs (AMD EPYC).", "pydefect, finite-size charge corrections, 10 runs: 2 to 3 s each on 4 vCPUs (AMD EPYC), summing to 23 s.", "Our DFT code, r²SCAN single point, 3 runs (48 atoms, 1 k-point): from 29 s to 90 s (spin-polarised) on 4 vCPUs (Intel Xeon), summing to 2.6 min.", "Its runs, timed or not, include those on the perfect crystal, and any on an element, but not those behind its hull of competing phases."]}}